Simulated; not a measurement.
{"formula": "Ba3NpTi2O9", "space_group": "P-3m1", "property": "orbital make-up of the electronic states", "method": {"name": "r²SCAN+U (U = 1 eV on Np and 1.4 eV on Ti), with Löwdin's projections of the states", "program": "dft", "known_error": "We haven't tested it with a U on an f shell, and without a U another choice of orbitals often changes a share by 10 to 60% of itself, and typically moves a centre by 0.1 eV, or by 0.3 for an early metal's d and 0.7 for a metal's p."}, "notes": ["The DFT code projects the states on free atoms' orbitals, made orthogonal by Löwdin's method, and our own script averages over energy, so counts and shares are approximate.", "A shell's centre is the mean energy of the middle 80% of its filled states, over all its element's atoms, and its marks are the means around their 10% and 90% points. Its count includes its share of the bonds, so a formally empty shell has one too.", "What a shell has below the lowest energy that is counted, as in the 2s bands of N, O and F, is left out, so its count can be short.", "Energies are from the valence-band top, and states are counted down to −12 eV, or −17 for Ba 5p. A shell may have gaps between its marks, so its centre is a mean and needn't be a level. Weight in a distant band can pull a mark far out, and the centre too.", "The U lowers the filled states of the shell that it acts on and raises the empty ones, so these figures depend on its size.", "In reality the 5f states of Np are much changed by spin–orbit coupling and by correlation, which are left out, so their figures are only a rough guide.", "The shares of the highest filled and the lowest empty state are means over any states that are degenerate with them. Those within 0.3 eV can differ, since a flatter band nearby can outweigh that state.", "The rest of the states lies in shells that aren't named, such as most elements' outer s, or in no orbital, as between the atoms. Most metals' empty p shells aren't projected on, so their neighbours' counts and shares take in part of that weight.", "The empty d shell of Ba is projected on for the shares, and not for the counts.", "The d shells of Ba and Np are wide enough to take in part of the neighbours' states, so their weight in the filled states can be too high.", "These states are calculated without spin–orbit coupling, which would split Ba 5p.", "The remaining notes are on the crystal's structure and ground state.", "The ground state's moments on neptunium are the spins alone, without the orbital moments that spin–orbit coupling brings. The real moments on neptunium, and their order, may be quite different, or they may vanish.", "With spin–orbit coupling a gap in r²SCAN+U is usually too narrow, so it needn't be nearer the real one than the gap without.", "r²SCAN+U can choose the wrong magnetic order, or give one to a crystal that really has none."], "caution": "The crystal's structure or ground state is in some doubt; see the notes after the results.", "structure": {"cell": {"a": 5.833, "c": 7.216}, "sites": [["Ba", "1a", 0, 0, 0], ["Ba", "2d", "1/3", "2/3", 0.317], ["Np", "1b", 0, 0, 0.5], ["Ti", "2d", "1/3", "2/3", 0.8412], ["O", "3e", 0.5, 0, 0], ["O", "6i", 0.1762, 0.8238, 0.6831]], "relaxed_in": "r²SCAN+U (U = 1 eV on Np and 1.4 eV on Ti)", "starting_structure": "a calculated one from the Alexandria database"}, "values": {"filled_shells": {"Ba 5p": {"electrons_per_atom": 5.9, "centre_eV": -11.86, "lower_mark_eV": -12.2, "upper_mark_eV": -10.7}, "Np 6d": {"electrons_per_atom": 1.5, "centre_eV": -4.01, "lower_mark_eV": -5.7, "upper_mark_eV": -2.7}, "Np 5f": {"electrons_per_atom": 3.8, "centre_eV": -1.01, "lower_mark_eV": -3.5, "upper_mark_eV": -0.1}, "Ti 3d": {"electrons_per_atom": 1.9, "centre_eV": -4.05, "lower_mark_eV": -5.0, "upper_mark_eV": -2.7}, "O 2p": {"electrons_per_atom": 5.0, "centre_eV": -3.13, "lower_mark_eV": -4.7, "upper_mark_eV": -1.7}}, "shares_within_0.3_eV_of_the_valence_band_top_percent": {"Np 5f": 78, "O 2p": 17, "Ti 3d": 2, "Ba 5d": 1, "the rest": 1}, "shares_within_0.3_eV_of_the_conduction_band_bottom_percent": {"Ti 3d": 81, "Np 6d": 6, "Np 5f": 4, "O 2p": 4, "Ba 5d": 4, "the rest": 1}, "shares_of_the_highest_filled_state_percent": {"Np 5f": 74, "O 2p": 24, "Ti 3d": 1, "Ba 5d": 1, "the rest": 1}, "shares_of_the_lowest_empty_state_percent": {"Ti 3d": 81, "Np 6d": 11, "Ba 5d": 6, "O 2p": 2, "the rest": 1}}, "ground_state": {"method": "r²SCAN+U", "program": "dft", "energy_above_hull_meV_per_atom": 18, "magnetic_order": "antiferromagnetic"}, "notes_on_the_results": {"notes": ["The highest energy at which Ba 5p holds most of the states is −11.44 eV, and the next band begins 6.05 eV above that.", "The remaining notes are on the crystal's structure and ground state.", "The electrons with a U may settle in several states, and this is the lowest that a search found in this cell."]}, "run_times": {"this_property": ["r²SCAN+U single point with density of states, 2 runs (30 atoms, 5×5×5 k-mesh, 11×11×11 k-mesh for the density of states, spin-polarised): 6.2 to 6.5 min each on 16 vCPUs (Intel Xeon).", "Of these, the runs added for the analysis of the shells (methods run: r²SCAN+U) used 99 vCPU-minutes.", "Of these, the runs added for the analysis of the band edges (methods run: r²SCAN+U) used 1.7 vCPU-hours.", "A calculation may also rest on runs that weren't added for it."]}}